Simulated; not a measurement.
{"material": "amorphous P₂Si₂O₉ on 4H-SiC", "family": "amorphous insulators on GaN and silicon carbide", "design": {"channel": "4H-SiC", "host": "P", "guest": "Si", "share": 0.5, "nitrogen": 0}, "what": "one cell of amorphous P₂Si₂O₉", "formula": "O81P18Si18", "method": "Quenched from the melt with the learned potential PET-MAD, which also gave the vibrations, and relaxed with its cell in r²SCAN (our DFT code). The gap with vibrations is from one snapshot, so its difference from the gap at rest is noisy. A gap is at Γ. It passes over one filled level for every 20 anions, and up to as many empty ones that are spread over fewer than ten atoms. The optical permittivity is from r²SCAN in VASP.", "check_against_measurements": {"summary": "Barriers for holes were compared with 18 photoemission values from three groups, mostly of simple oxides on GaN. A change of insulator within one group's values was 0.63 eV off, against 1.03 eV for predicting no change, but among the metal oxides alone it was hardly better than predicting no change. Barriers for electrons failed the same check (1.6 eV off, no better than no change), and oxynitrides, the interface's own dipole and the other properties are unchecked.", "properties": {"barrier for holes": {"bar": "missed, with an error in a change of 0.63 eV, where 0.5 was allowed and predicting no change gives 1.03", "least_change_taken_as_resolved": "0.65 eV"}}, "failed": {"barrier for electrons": "an error in a change of 1.63 eV, against a bar of 0.50 and 1.60 for predicting no change"}}, "known_limit": "Against 12 measured cases on GaN and SiC, ten of this method's conduction edges were within about 0.8 eV, as often high as low. MgO's was about 3 eV too low, and that of an oxide of Al and Ti 1.5 eV too high. So a change in the barrier for electrons between insulators was no better than predicting none.", "caveats": ["By our own rule, a cell is partly crystallised if its cations' strongest Bragg peak is over half a perfect crystal's. Glassy ones have 0.15 to 0.4 of it, and some lie between.", "The hybrid's gaps of these glasses can miss those of real films by about 2 eV either way. Silica's is 9.9 eV against a measured 8.9 (Afanas'ev and Stesmans, 2000), and MgO's barriers on GaN are 2.3 eV for holes and 0.1 for electrons, against a measured 1.2 and 2.8 (Supardan and colleagues, 2019)."], "quench_ps": 13.8, "partly_crystallised": false, "density_g_cm3": 2.17, "optical_permittivity_zz": 2.093, "gap_ev": {"r2scan": 5.349, "hse06": 6.455, "dielectric_dependent_pbe0": 9.633, "dielectric_dependent_pbe0_with_vibrations": 9.482}, "cations": {"P": {"anions_around": 4.0, "median_bond_angstrom": 1.566}, "Si": {"anions_around": 4.056, "median_bond_angstrom": 1.627}}, "largest_force_left_ev_angstrom": 0.06, "structure_from_learned_potential": {"lattice_angstrom": [[12.143, 0.0, 0.0], [0.0, 12.143, 0.0], [0.0, 0.0, 12.143]], "sites_fractional": [["P", 0.8353, 0.2096, 0.4839], ["O", 0.4244, 0.6992, 0.7131], ["P", 0.3567, 0.5823, 0.9305], ["O", 0.045, 0.992, 0.3602], ["O", 0.8696, 0.6572, 0.3391], ["O", 0.3079, 0.72, 0.5346], ["O", 0.5591, 0.4239, 0.2461], ["Si", 0.8916, 0.3099, 0.873], ["O", 0.9579, 0.3577, 0.3369], ["P", 0.2562, 0.0691, 0.1609], ["O", 0.4528, 0.3026, 0.3642], ["O", 0.5377, 0.2333, 0.5317], ["O", 0.7709, 0.3283, 0.8147], ["O", 0.7246, 0.6224, 0.9293], ["Si", 0.6408, 0.8632, 0.9194], ["O", 0.8695, 0.0452, 0.2542], ["O", 0.239, 0.6343, 0.9045], ["O", 0.3371, 0.3346, 0.7036], ["O", 0.3841, 0.2831, 0.9394], ["O", 0.8133, 0.2697, 0.1904], ["O", 0.8887, 0.2643, 0.5818], ["O", 0.5021, 0.2344, 0.1719], ["O", 0.108, 0.3742, 0.1909], ["O", 0.7799, 0.6556, 0.1389], ["O", 0.9602, 0.4232, 0.8891], ["P", 0.1018, 0.5028, 0.1595], ["O", 0.8322, 0.6415, 0.7488], ["O", 0.3046, 0.0996, 0.8716], ["P", 0.3666, 0.1681, 0.9634], ["Si", 0.6062, 0.1159, 0.9732], ["O", 0.96, 0.9395, 0.747], ["O", 0.0084, 0.5567, 0.227], ["Si", 0.3349, 0.5188, 0.1756], ["O", 0.4442, 0.092, 0.4158], ["O", 0.2881, 0.8979, 0.9277], ["O", 0.5749, 0.0243, 0.591], ["Si", 0.8338, 0.3534, 0.2936], ["Si", 0.0074, 0.259, 0.6658], ["O", 0.3615, 0.3887, 0.2043], ["O", 0.5778, 0.3752, 0.7543], ["O", 0.0976, 0.5168, 0.0408], ["P", 0.2922, 0.433, 0.7523], ["P", 0.9648, 0.0813, 0.3156], ["O", 0.0221, 0.1147, 0.6468], ["Si", 0.5552, 0.5584, 0.2255], ["O", 0.4261, 0.5895, 0.2421], ["O", 0.4729, 0.0981, 0.9928], ["O", 0.787, 0.4706, 0.2653], ["Si", 0.6805, 0.6639, 0.0507], ["O", 0.6463, 0.6182, 0.3024], ["P", 0.7607, 0.2711, 0.0716], ["O", 0.1306, 0.0381, 0.1441], ["O", 0.6932, 0.159, 0.0666], ["P", 0.142, 0.6877, 0.8319], ["Si", 0.0468, 0.4604, 0.7927], ["Si", 0.3339, 0.8469, 0.4976], ["Si", 0.6252, 0.146, 0.5819], ["Si", 0.4991, 0.9195, 0.5653], ["P", 0.5336, 0.7556, 0.7377], ["O", 0.2335, 0.8968, 0.4291], ["O", 0.5838, 0.5871, 0.0987], ["Si", 0.7764, 0.6044, 0.2631], ["Si", 0.072, 0.3034, 0.2982], ["P", 0.0042, 0.6418, 0.3411], ["O", 0.1833, 0.1012, 0.4822], ["O", 0.6142, 0.2073, 0.8782], ["O", 0.2859, 0.5348, 0.6659], ["O", 0.7786, 0.2914, 0.4039], ["O", 0.0365, 0.5729, 0.4353], ["O", 0.7405, 0.13, 0.5116], ["O", 0.6741, 0.1968, 0.6933], ["O", 0.3401, 0.7591, 0.0828], ["O", 0.2767, 0.1132, 0.2694], ["O", 0.4511, 0.6554, 0.9214], ["O", 0.6468, 0.9928, 0.9397], ["O", 0.3331, 0.2456, 0.5117], ["O", 0.3429, 0.5238, 0.0425], ["Si", 0.1355, 0.9816, 0.4603], ["O", 0.2075, 0.7261, 0.7254], ["O", 0.164, 0.3004, 0.3913], ["O", 0.2848, 0.1525, 0.066], ["O", 0.5674, 0.8218, 0.6349], ["O", 0.0563, 0.7462, 0.3094], ["O", 0.6376, 0.7906, 0.0301], ["O", 0.371, 0.9195, 0.61], ["O", 0.0883, 0.7798, 0.8854], ["O", 0.0769, 0.9357, 0.5719], ["O", 0.1527, 0.8523, 0.0757], ["O", 0.6231, 0.6672, 0.756], ["O", 0.1663, 0.9951, 0.7442], ["O", 0.8633, 0.2513, 0.9928], ["O", 0.3675, 0.485, 0.8457], ["O", 0.0641, 0.5944, 0.7928], ["O", 0.0366, 0.1763, 0.2657], ["O", 0.9639, 0.2307, 0.7948], ["P", 0.2804, 0.8571, 0.0515], ["P", 0.4378, 0.2067, 0.4511], ["O", 0.2121, 0.5475, 0.2154], ["O", 0.1108, 0.015, 0.9483], ["O", 0.1282, 0.2738, 0.6013], ["O", 0.5326, 0.8381, 0.8352], ["P", 0.4713, 0.3292, 0.2375], ["O", 0.1773, 0.4219, 0.8092], ["P", 0.7448, 0.6824, 0.8175], ["P", 0.6529, 0.2881, 0.7851], ["Si", 0.3041, 0.6662, 0.6552], ["P", 0.0734, 0.9558, 0.0566], ["O", 0.4615, 0.8604, 0.4488], ["O", 0.9577, 0.9356, 0.0712], ["O", 0.9282, 0.14, 0.4322], ["O", 0.0024, 0.3993, 0.685], ["P", 0.0445, 0.9961, 0.6843], ["O", 0.3205, 0.9602, 0.1256], ["O", 0.6984, 0.3704, 0.0454], ["Si", 0.1993, 0.2307, 0.5001], ["Si", 0.2155, 0.9982, 0.8666], ["O", 0.7416, 0.8102, 0.8448]]}, "structure_after_r2scan": {"lattice_angstrom": [[11.997, -0.253, -0.497], [-0.253, 11.96, 0.258], [-0.497, 0.258, 12.612]], "sites_fractional": [["P", 0.8312, 0.2041, 0.4662], ["O", 0.4388, 0.6816, 0.7194], ["P", 0.3482, 0.5848, 0.9372], ["O", 0.0378, 0.9847, 0.3713], ["O", 0.8912, 0.6441, 0.3506], ["O", 0.3103, 0.7067, 0.5402], ["O", 0.5629, 0.4179, 0.2558], ["Si", 0.9023, 0.302, 0.8624], ["O", 0.9605, 0.3538, 0.3411], ["P", 0.2368, 0.0634, 0.1579], ["O", 0.439, 0.3082, 0.3732], ["O", 0.5439, 0.2365, 0.5332], ["O", 0.7768, 0.3291, 0.8111], ["O", 0.7414, 0.6281, 0.9491], ["Si", 0.6485, 0.8656, 0.9214], ["O", 0.8698, 0.0337, 0.2436], ["O", 0.2246, 0.6145, 0.8981], ["O", 0.3503, 0.3255, 0.7351], ["O", 0.3865, 0.2929, 0.9677], ["O", 0.8346, 0.2747, 0.174], ["O", 0.8929, 0.2677, 0.5552], ["O", 0.4963, 0.2218, 0.2033], ["O", 0.1079, 0.373, 0.2042], ["O", 0.7949, 0.6712, 0.1522], ["O", 0.9786, 0.4157, 0.8726], ["P", 0.1013, 0.504, 0.1689], ["O", 0.8518, 0.6552, 0.7833], ["O", 0.3022, 0.1172, 0.876], ["P", 0.3704, 0.1727, 0.9744], ["Si", 0.6104, 0.1208, 0.9622], ["O", 0.9537, 0.9317, 0.7402], ["O", 0.0199, 0.556, 0.2392], ["Si", 0.3382, 0.5164, 0.1713], ["O", 0.4215, 0.096, 0.4326], ["O", 0.2576, 0.9168, 0.942], ["O", 0.5792, 0.0215, 0.5953], ["Si", 0.8385, 0.35, 0.2794], ["Si", 0.0038, 0.2543, 0.6564], ["O", 0.3612, 0.384, 0.2027], ["O", 0.5869, 0.3715, 0.7243], ["O", 0.0775, 0.5175, 0.0547], ["P", 0.3021, 0.4261, 0.766], ["P", 0.9594, 0.0731, 0.3174], ["O", 0.0039, 0.1108, 0.6361], ["Si", 0.5681, 0.5535, 0.224], ["O", 0.4401, 0.5903, 0.2277], ["O", 0.4803, 0.1041, 0.9935], ["O", 0.7927, 0.4695, 0.251], ["Si", 0.694, 0.6671, 0.0598], ["O", 0.6633, 0.6146, 0.3023], ["P", 0.7807, 0.2779, 0.0552], ["O", 0.1066, 0.0642, 0.1201], ["O", 0.7018, 0.1678, 0.0531], ["P", 0.146, 0.6828, 0.8136], ["Si", 0.0549, 0.4541, 0.7764], ["Si", 0.3304, 0.8388, 0.5071], ["Si", 0.6314, 0.1456, 0.5824], ["Si", 0.5026, 0.9125, 0.5725], ["P", 0.5474, 0.7489, 0.7417], ["O", 0.2227, 0.8921, 0.4481], ["O", 0.6002, 0.5794, 0.1025], ["Si", 0.7924, 0.6046, 0.2674], ["Si", 0.074, 0.3023, 0.3091], ["P", 0.0281, 0.6442, 0.3447], ["O", 0.1829, 0.1005, 0.4943], ["O", 0.6101, 0.2083, 0.8615], ["O", 0.2904, 0.5215, 0.6719], ["O", 0.7735, 0.2778, 0.3753], ["O", 0.0775, 0.5808, 0.4375], ["O", 0.7335, 0.1313, 0.5064], ["O", 0.6874, 0.1905, 0.6927], ["O", 0.2551, 0.7441, 0.0722], ["O", 0.2594, 0.1043, 0.2637], ["O", 0.4325, 0.6756, 0.9392], ["O", 0.6454, 0.997, 0.9337], ["O", 0.3386, 0.2539, 0.5298], ["O", 0.3337, 0.5185, 0.0428], ["Si", 0.1304, 0.9784, 0.4735], ["O", 0.2266, 0.7208, 0.7243], ["O", 0.1669, 0.3028, 0.406], ["O", 0.295, 0.1321, 0.0679], ["O", 0.5776, 0.8137, 0.6397], ["O", 0.0677, 0.754, 0.3034], ["O", 0.6439, 0.7909, 0.0297], ["O", 0.3781, 0.905, 0.6181], ["O", 0.0938, 0.7754, 0.8569], ["O", 0.0696, 0.9327, 0.5789], ["O", 0.0897, 0.877, 0.045], ["O", 0.6393, 0.6656, 0.7735], ["O", 0.1596, 0.0085, 0.7443], ["O", 0.8791, 0.2511, 0.9839], ["O", 0.3744, 0.4927, 0.8567], ["O", 0.0687, 0.5897, 0.7617], ["O", 0.0367, 0.1727, 0.2802], ["O", 0.9597, 0.2241, 0.7812], ["P", 0.22, 0.8564, 0.048], ["P", 0.4309, 0.2123, 0.4631], ["O", 0.2219, 0.5477, 0.2141], ["O", 0.0935, 0.0527, 0.9275], ["O", 0.1325, 0.2675, 0.6102], ["O", 0.543, 0.8342, 0.8296], ["P", 0.4675, 0.3234, 0.2515], ["O", 0.1833, 0.4118, 0.8077], ["P", 0.7623, 0.6905, 0.8412], ["P", 0.6587, 0.2855, 0.7705], ["Si", 0.3127, 0.6548, 0.659], ["P", 0.0378, 0.9975, 0.0261], ["O", 0.4548, 0.8601, 0.459], ["O", 0.9179, 0.9989, 0.0235], ["O", 0.9122, 0.1236, 0.4241], ["O", 0.0038, 0.3949, 0.6718], ["P", 0.0359, 0.9935, 0.6804], ["O", 0.2695, 0.9389, 0.1401], ["O", 0.7237, 0.3806, 0.0243], ["Si", 0.2018, 0.2317, 0.5153], ["Si", 0.2022, 0.0202, 0.8673], ["O", 0.7543, 0.8195, 0.8621]]}, "run_times": ["r²SCAN and HSE06 on the channel's crystal in our DFT code (8 atoms): 8 s on 16 vCPUs (Intel Xeon).", "melt, quench and vibrations of the glass with PET-MAD, 6 runs (117 atoms): 1,514 to 3,008 s each on 4 vCPUs (AMD EPYC, Intel Xeon).", "r²SCAN relaxation of the glass in our DFT code, 6 runs (117 atoms): 183 to 1,057 s each on 16 vCPUs (AMD EPYC).", "levels of the glass in our DFT code, once with HSE06 and twice with dielectric-dependent PBE0, 6 runs (117 atoms): 254 to 480 s each on 16 vCPUs (AMD EPYC).", "melt and quench of the insulator on the channel with PET-MAD, 10 runs (284 atoms): 768 to 2,045 s each on 16 vCPUs (AMD EPYC, Intel Xeon).", "r²SCAN relaxation of the stack in our DFT code, 10 runs (380 atoms): 212 to 652 s each on 16 vCPUs (AMD EPYC, Intel Xeon)."]}